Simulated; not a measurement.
{"formula": "Y3CuS", "space_group": "Pnma", "property": "optical response and colour of a metal", "method": {"name": "r²SCAN", "program": "dft", "known_error": "In our tests on 21 metals, its reflectance near 633 nm missed the measured one by 4 percentage points in the median, but by 19 to 28 in copper, TiN and AuAl₂, and in an earlier test by 38 in VN."}, "notes": ["The spectrum is that of independent particles, without local fields or spin–orbit coupling. The free electrons' damping isn't calculated, but taken as 0.1 eV. The transitions between bands are smeared by 0.1 eV, and their lifetimes, which would smooth peaks and dips, are left out.", "A reflectance is a flat surface's at normal incidence, and the colour is that of its mirror reflection in daylight. They and ε are means over polarisations. The film is free-standing and has that mean ε, and the sunlight is AM1.5G. The sphere is far smaller than the wavelength, and a value for a range is a mean over photon energy.", "r²SCAN puts the filled d bands of Cu too high, so any transitions from them begin too low, in a true metal by some tenths of an eV.", "The lowest plasmon is taken as the first energy at which ε₁ rises through zero with an ε₂ under 2, or under 5 if that zero is sharp. The strongest peak of energy loss can lie far higher. Over 8 eV ε₁ often grazes zero, so the plasmon can be many eV wide, and another zero could have counted. Its energy hasn't been tested against measurement."], "values": {"unscreened_plasma_energy_of_free_electrons_eV": 1.82, "least_unscreened_plasma_energy_over_polarisations_eV": 0.94, "polarisation_of_plasmon_and_onset": "along b", "lowest_plasmon_eV": 13.1, "interband_onset_eV": null, "reflectance_percent": {"450 nm": 32, "550 nm": 44, "633 nm": 51, "650 nm": 52}, "permittivity_at_633_nm": {"ε1": -3.0, "ε2": 12}, "interband_ε2": {"0.5 eV": 48, "0.75 eV": 38, "1 eV": 36, "1.25 eV": 23, "1.5 eV": 20, "2 eV": 11, "3 eV": 6.8, "5 eV": 6.2}, "plasmonic_quality_−ε1/ε2_at_633_nm": 0.26, "colour_CIELAB": {"L*": 73, "a*": 0, "b*": 14, "C*": 14}, "sunlight_absorbed_by_an_opaque_piece_percent": 49, "daylight_through_a_10_nm_film_percent": 42, "width_of_hyperbolic_range_eV": 0.0, "absorption_of_a_small_sphere_in_water_um2_per_um3": {"400 to 700 nm": 26, "700 to 1350 nm": 6.7}, "mean_interband_ε2_from_800_to_2500_nm": 32}, "structure": {"cell": {"a": 8.867, "b": 3.785, "c": 14.55}, "sites": [["Y", "4c", 0.0061, 0.25, 0.1114], ["Y", "4c", 0.1595, 0.25, 0.5566], ["Y", "4c", 0.325, 0.25, 0.791], ["Cu", "4c", 0.3976, 0.25, 0.1997], ["S", "4c", 0.1836, 0.25, 0.9577]], "relaxed_in": "r²SCAN", "starting_structure": "a calculated one from the Alexandria database"}, "ground_state": {"method": "r²SCAN", "program": "dft", "energy_above_hull_meV_per_atom": 59, "magnetic_order": "none"}, "notes_on_the_results": {"notes": ["The free electrons' plasma energy is 1.82 eV (1.2 along a, 2.8 along b and 0.9 along c). The plasmon is given for light polarised along b, where the crystal conducts best. That polarisation's ε₁ first rises through zero at 0.71 eV, but with an ε₂ of 31 that is too damped to count as a plasmon. The lowest zero that is sharp, or has little loss, is the plasmon at 13.10 eV.", "For light polarised along b, the ε₂ of the transitions between bands is already over 1 at 0.3 eV, the lowest energy that is looked at, so no onset is given. A clear window, in which it stays under 1 just above the plasmon, is looked for only where the plasmon lies under 5 eV.", "The absorption of a small sphere of it in water has no strong, clear peak between 0.5 and 5 eV, but rises to 58 μm² per μm³ by 5 eV. The sphere's plasmon needs ε₁ near −3.5 and a small ε₂.", "From 5.60 eV to 6.42 eV, ε₁ is negative for one polarisation and positive for another, and that is the widest of several such stretches. But to count as hyperbolic it has to be larger in size than ε₂ in both, and no such range is 0.05 eV wide. Within that stretch it comes nearest at 6.24 eV, where ε is 0.59 + 4.9i along a, −0.31 + 4.8i along b and −1.0 + 4.9i along c."]}, "run_times": {"this_property": ["r²SCAN single point with independent-particle optics (20 atoms, 144 k-points, 72-point k-mesh for the optics, 315 bands, k·p interpolation between the k-points): 3.5 min on 16 vCPUs (Intel Xeon)."]}}